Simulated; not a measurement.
{"formula": "C28H32CdN2O4P2S4", "space_group": "P-1", "property": "spin–orbit splittings at the band edges", "method": {"name": "r²SCAN with spin–orbit coupling", "program": "dft", "known_error": "In our tests on 11 semiconductors with no atom heavier than tellurium, r²SCAN's split-off energies were typically 5% under the measured ones (in Carrier and Wei, arXiv:cond-mat/0403409), while its gaps are usually too narrow, and its spin splittings have had only one test against measurement (Sakano et al., arXiv:1205.3005)."}, "notes": ["The bands, and so the gap, were made self-consistent with spin–orbit coupling, with no atom moved.", "The crystal has an inversion, which with time reversal keeps every level twofold, so no band's spins are split.", "Coordinates of k are in the reciprocal axes of the conventional cell.", "The remaining notes are on the crystal's structure and ground state.", "The gap in r²SCAN+rVV10 is typically 20 to 30% too narrow, by our tests."], "structure": {"cell": {"a": 7.952, "b": 9.931, "c": 10.213, "alpha": 92.29, "beta": 99.37, "gamma": 100.58}, "sites": [["N", "2i", 0.2241, 0.0077, 0.1915], ["H", "2i", 0.0087, 0.9071, 0.3776], ["H", "2i", 0.0971, 0.8211, 0.5978], ["H", "2i", 0.0613, 0.5327, 0.1739], ["H", "2i", 0.1271, 0.6097, 0.339], ["H", "2i", 0.1992, 0.2008, 0.2555], ["H", "2i", 0.2148, 0.6394, 1.0079], ["H", "2i", 0.2372, 0.6372, 0.8392], ["H", "2i", 0.2663, 0.5162, 0.2664], ["H", "2i", 0.3301, 0.5228, 0.9451], ["H", "2i", 0.2656, 0.8145, 0.1446], ["H", "2i", 0.3089, 0.536, 0.5034], ["H", "2i", 0.387, 0.2048, 0.4729], ["H", "2i", 0.3924, 0.4521, 0.7231], ["H", "2i", 0.4425, 0.2824, 0.0981], ["H", "2i", 0.4468, 0.8371, 0.9678], ["H", "2i", 0.4624, 0.8014, 0.3524], ["Cd", "1a", 0, 0, 0], ["C", "2i", 0.0084, 0.2384, 0.4743], ["C", "2i", 0.0588, 0.191, 0.5969], ["C", "2i", 0.0987, 0.3626, 0.439], ["C", "2i", 0.1314, 0.5219, 0.2724], ["C", "2i", 0.1979, 0.2671, 0.6883], ["C", "2i", 0.2604, 0.1142, 0.2822], ["C", "2i", 0.2381, 0.4395, 0.5287], ["C", "2i", 0.2855, 0.3916, 0.6531], ["C", "2i", 0.3038, 0.6266, 0.9395], ["C", "2i", 0.2974, 0.8994, 0.2198], ["C", "2i", 0.3673, 0.1155, 0.4038], ["C", "2i", 0.4065, 0.8923, 0.3385], ["C", "2i", 0.4432, 0.0019, 0.4355], ["C", "2i", 0.4692, 0.7318, 0.9708], ["P", "2i", 0.248, 0.2045, 0.8499], ["O", "2i", 0.0436, 0.3974, 0.3152], ["O", "2i", 0.4448, 0.2855, 0.8954], ["S", "2i", 0.1001, 0.2657, 0.9745], ["S", "2i", 0.2321, 0.001, 0.8344]], "relaxed_in": "r²SCAN+rVV10", "starting_structure": "a measured one from the Crystallography Open Database"}, "values": {"r²SCAN_gap_without_the_coupling_eV": 2.06, "r²SCAN_gap_with_the_coupling_eV": 2.06, "valence_top_at": "near k = (0.46, −0.42, 0.21)", "conduction_bottom_at": "Γ", "valence_spin_splitting_meV": 0, "valence_spin_splitting_coefficient_α_eV_Å": 0, "conduction_spin_splitting_meV": 0, "conduction_spin_splitting_coefficient_α_eV_Å": 0}, "ground_state": {"method": "r²SCAN+rVV10", "program": "dft", "energy_above_hull_meV_per_atom": 193, "magnetic_order": "none"}, "notes_on_the_results": {"notes": ["Without the coupling, neither edge is a threefold level that lies clear of the other bands, so no split-off energy is given."]}, "run_times": {"this_property": ["r²SCAN single point, 2 runs (73 atoms): 12 s (12 k-points) and 32 s (60 k-points) on 16 vCPUs (AMD EPYC).", "r²SCAN single point with band energies, 2 runs (73 atoms, 12 k-points): 28 s (bands at 59 k-points) and 45 s (bands at 86 k-points) on 16 vCPUs (AMD EPYC).", "r²SCAN+SOC single point with band energies (73 atoms, 12 k-points, with a search for the band edges over many further k-points): 42 s on 16 vCPUs (AMD EPYC).", "Together these used 42 vCPU-minutes."]}}